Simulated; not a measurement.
{"formula": "C6H8GdNO9S", "space_group": "P-1", "property": "magnetocrystalline anisotropy and orbital moments", "method": {"name": "r²SCAN with spin–orbit coupling, in the projected form, by second variation, and then self-consistently", "program": "dft", "known_error": "On insulators of Gd and Eu in our tests, the results that passed our checks missed the measured anisotropy by up to 0.4 meV for each such atom. r²SCAN has no unique form for spins that can tilt. On 60 random magnets with small cells, in the DFT code but with older PAW data and coarser k-meshes, the spin–orbit part in its multicollinear form, which we trust less, differed from the projected form's by a median of 21%, and had the other sign for 6."}, "notes": ["These values belong to the calculated collinear order, which may well not be the real one, and another order would have others.", "A half-filled f shell has next to no orbital moment, so its own anisotropy is small. In our tests on gadolinium and on compounds of it and of europium, the results that passed our checks missed the measured anisotropy by up to 0.4 meV for each such atom in insulators, in r²SCAN, and by up to 1.8 in metals, in PBEsol.", "The anisotropy is for 0 K, and includes the dipolar energy. We haven't tested the orbital moments against measurements.", "The remaining notes are on the crystal's structure and ground state.", "The gap in r²SCAN+rVV10 is typically 20 to 30% too narrow, by our tests.", "r²SCAN+rVV10 can choose the wrong magnetic order, or give one to a crystal that really has none."], "caution": "Some of these results are doubtful; see the notes after them.", "values": {"anisotropy_constant_MJ_per_m3": 0.054, "anisotropy_energy_meV_per_magnetic_atom": 0.094, "easy_axis": "[1 0.16 0.01]", "hard_axis": "[0.39 −0.69 1]", "direction_is_clear_of_the_known_error": false, "spin_magnetisation_T": 0.3, "orbital_moments_μB": {"spins along [1 0.16 0.01]": {"Gd": 0.014}, "spins along [0.15 1 0.65]": {"Gd": 0.014}}}, "structure": {"cell": {"a": 6.824, "b": 8.711, "c": 9.697, "alpha": 92.72, "beta": 103.52, "gamma": 98.32}, "sites": [["N", "2i", 0.2054, 0.239, 0.0323], ["H", "2i", 0.0323, 0.6735, 0.4636], ["H", "2i", 0.1551, 0.3182, 0.2224], ["H", "2i", 0.1829, 0.4206, 0.5494], ["H", "2i", 0.2277, 0.7393, 0.8704], ["H", "2i", 0.3589, 0.2681, 0.0771], ["H", "2i", 0.3652, 0.8522, 0.1209], ["H", "2i", 0.3792, 0.6203, 0.3633], ["H", "2i", 0.4896, 0.4434, 0.732], ["Gd", "2i", 0.3, 0.1091, 0.5955], ["C", "2i", 0.0736, 0.8575, 0.1631], ["C", "2i", 0.0799, 0.2701, 0.1149], ["C", "2i", 0.1273, 0.7627, 0.9371], ["C", "2i", 0.1433, 0.1741, 0.8937], ["C", "2i", 0.1629, 0.924, 0.3108], ["C", "2i", 0.2019, 0.8262, 0.0775], ["O", "2i", 0.0512, 0.9805, 0.3821], ["O", "2i", 0.1133, 0.3193, 0.5667], ["O", "2i", 0.2639, 0.6096, 0.5131], ["O", "2i", 0.2803, 0.1509, 0.832], ["O", "2i", 0.3118, 0.8526, 0.657], ["O", "2i", 0.3501, 0.9279, 0.3672], ["O", "2i", 0.3976, 0.2433, 0.4049], ["O", "2i", 0.4373, 0.6312, 0.7638], ["O", "2i", 0.4649, 0.6515, 0.2983], ["S", "2i", 0.4053, 0.7139, 0.6332]], "relaxed_in": "r²SCAN+rVV10", "starting_structure": "a measured one from the Crystallography Open Database"}, "ground_state": {"method": "r²SCAN+rVV10", "program": "dft", "energy_above_hull_meV_per_atom": 99, "magnetic_order": "ferromagnetic", "kind_of_order_is_decided_in_this_method": false}, "notes_on_the_results": {"notes": ["Spin–orbit coupling is added to the collinear state by second variation, and then self-consistently. In r²SCAN the spin moments within atomic spheres are Gd 6.88 μB. Without spin–orbit coupling, and on a rough k-mesh, the gap is about 3.2 eV. With the coupling, the narrowest in the self-consistent runs is 3.23 eV.", "The easiest direction comes out as [1 0.16 0.01]. Spins along [0.15 1 0.65] cost 0.094 meV per magnetic atom more, and along [0.39 −0.69 1], the hardest, 0.160. The barrier between the first two is K = 0.054 MJ/m³. K is less than semilocal functionals can miss by for half-filled f shells, so which direction is easier isn't settled.", "In meV per magnetic atom, the energy along [0.15 1 0.65] less that along [1 0.16 0.01] is made of +0.055 from spin–orbit coupling in second variation, −0.002 from making it self-consistent and +0.041 from the dipolar fields between the atoms (without a sample's shape). Half the change in each element's spin–orbit energy is N +0.000, H +0.000, Gd +0.043, C +0.000, O +0.006, S +0.000. That splits what two elements cause together equally between them, and would add up to the first part if second order were exact.", "Orbital moments are means over a site's atoms, projected on orthogonalised (Löwdin) atomic orbitals, in second variation, and positive where parallel to the atom's spin.", "The anisotropy field 2|K|/M would be 0.46 T and the hardness 0.89, but no field, magnetic hardness or energy product is given as a value, since K's sign isn't settled.", "The dipolar part is summed over the spin density of the run without spin–orbit coupling. It leaves out each atom's field on itself, taking an atom to be all the points that lie nearest to it.", "In its projected form, r²SCAN sees the spin density only along the direction that is being tested, so a tilt of the spins away from that direction has no exchange field.", "The finest k-mesh has 192 points, with a smearing of 0.05 eV. The directions are compared by their free energies at that smearing. The PAW data and the cutoff, of 594 eV, are the defaults of the DFT code.", "The remaining notes are on the crystal's structure and ground state.", "The magnetic order is undecided, since the lowest states are too close to rank with confidence."]}, "run_times": {"this_property": ["r²SCAN single point (52 atoms, 24 k-points, spin-polarised): 19 s on 16 vCPUs (Intel Xeon).", "NumPy and SciPy, dipolar sum over the spin density: 27 s on 16 vCPUs (Intel Xeon).", "r²SCAN single point with force-theorem magnetic anisotropy, continued from the converged state, 2 runs (52 atoms, 24 k-points, spin-polarised): 60 s and 3.0 min (192-point k-mesh for the non-self-consistent bands) on 16 vCPUs (Intel Xeon).", "r²SCAN+SOC single point, 6 runs (52 atoms, 192 k-points, non-collinear): 6.0 to 9.6 min each on 16 vCPUs (Intel Xeon), summing to 45 min.", "Together these used 13 vCPU-hours."]}}